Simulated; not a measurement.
{"formula": "Y3Sc7Rh4", "space_group": "C2/m", "property": "relaxed structure and formation energy", "method": {"name": "r²SCAN", "program": "dft", "known_error": "On alloys and other crystals with few anions or none in our tests, it missed measured formation enthalpies by 0.05 eV per atom and volumes by 1.5% on average. Its competing phases and elements may have used any of our builds. Put on one zero, their energies agreed within 0.13 meV per atom in nine of ten, but about one magnetic run in fifty ended in another state."}, "notes": ["DFT took every step of the relaxation. No distortion of lower symmetry was looked for, except any that an order of spins or orbitals brings, so the crystal may be unstable against one.", "The hull is built from a list of measured and predicted phases of these elements, in the same method. Most of those were relaxed by a learned potential and then loosely by DFT, which in a few left the potential's cell as it was.", "In our tests the cohesive energies of 22 transition metals missed by 0.4 eV per atom on average, and a compound carries its elements' errors in proportion.", "The states at the Fermi level are averaged over about 0.1 eV.", "A label such as Y1 counts that element's sites, in the structure's order.", "The formation energy is relative to hcp Y (ferromagnetic in r²SCAN, unlike the real metal; the moments lower that metal by about 40 meV per Y atom), hcp Sc (ferromagnetic in r²SCAN, unlike the real metal; the moments lower that metal by about 40 meV per Sc atom) and fcc Rh.", "Our list of phases has no other structure of this formula, so none was compared."], "caution": "Some of these results are doubtful; see the notes after them.", "structure": {"cell": {"a": 17.61, "b": 3.86, "c": 10.822, "beta": 121.89}, "sites": [["Y", "2a", 0, 0, 0], ["Y", "4i", 0.3163, 0, 0.3118], ["Sc", "2c", 0, 0, 0.5], ["Sc", "4i", 0.168, 0, 0.4085], ["Sc", "4i", 0.318, 0, 0.9764], ["Sc", "4i", 0.4943, 0, 0.7242], ["Rh", "4i", 0.119, 0, 0.8248], ["Rh", "4i", 0.3533, 0, 0.7678]], "relaxed_in": "r²SCAN", "before_relaxation": {"source": "a calculated one from the Alexandria database", "space_group": "C2/m", "cell": {"a": 17.62, "b": 3.905, "c": 10.817, "beta": 122.77}, "sites": [["Y", "2a", 0, 0, 0], ["Y", "4i", 0.3169, 0, 0.3134], ["Sc", "2c", 0, 0, 0.5], ["Sc", "4i", 0.1683, 0, 0.4118], ["Sc", "4i", 0.3172, 0, 0.9762], ["Sc", "4i", 0.4926, 0, 0.7206], ["Rh", "4i", 0.1184, 0, 0.8234], ["Rh", "4i", 0.3523, 0, 0.7656]]}}, "values": {"formation_energy_eV_per_atom": -0.545, "energy_above_hull_meV_per_atom": 83, "cohesive_energy_eV_per_atom": 5.0, "band_gap_eV": 0.0, "states_at_fermi_level_per_eV_per_atom": 0.78, "unenhanced_sommerfeld_coefficient_mJ_per_K2_per_mol_of_atoms": 1.84, "density_g_per_cm3": 5.28, "volume_Å3_per_atom": 22.3, "magnetic_order": "antiferromagnetic", "kind_of_order_is_decided_in_this_method": false, "net_moment_μB_per_formula_unit": 0.0, "dimensions_of_bonding": 3, "is_polar": false, "nearest_neighbours_Å": {"Sc–Rh": 2.6, "Y–Rh": 3.0}, "neighbours": {"Y1": "6 Rh (4 at 3.14 and 2 at 3.49 Å), 10 Sc (4 at 3.51, 4 at 3.63 and 2 at 3.80 Å) and 2 Y at 3.86 Å", "Y2": "4 Rh (2 at 3.00 and 2 at 3.27 Å) and 9 Sc at 3.29 to 3.65 Å", "Sc1": "2 Rh at 2.99 Å, 8 Sc (4 at 3.14, 2 at 3.58 and 2 at 3.86 Å) and 4 Y at 3.37 Å", "Sc2": "2 Rh at 2.60 Å (96° apart), 5 Sc (2 at 3.10, 2 at 3.15 and 1 at 3.58 Å) and 3 Y (1 at 3.29 and 2 at 3.48 Å) [1 more Rh at 3.52 Å]", "Sc3": "4 Rh (1 at 2.64, 2 at 2.66 and 1 at 2.98 Å), 3 Sc (1 at 3.18 and 2 at 3.32 Å) and 5 Y (2 at 3.35, 2 at 3.63 and 1 at 3.65 Å)", "Sc4": "3 Rh (2 at 2.68 and 1 at 2.76 Å), 5 Sc (2 at 3.10, 2 at 3.14 and 1 at 3.18 Å) and 3 Y (2 at 3.51 and 1 at 3.56 Å)", "Rh1": "6 Sc at 2.66 to 2.99 Å and 3 Y (2 at 3.00 and 1 at 3.49 Å)", "Rh2": "4 Sc (2 at 2.60, 1 at 2.64 and 1 at 2.76 Å) and 4 Y (2 at 3.14 and 2 at 3.27 Å)"}, "shortest_distances_of_other_pairs_Å": {"Rh–Rh": 3.86}, "lowest_mixture_of_other_formulas": [{"formula": "YScRh", "space_group": "Pnma", "share_of_atoms": 0.49, "formation_energy_eV_per_atom": -0.72, "structure_is_by_analogy": true}, {"formula": "Sc11Rh4", "space_group": "Fm-3m", "share_of_atoms": 0.459, "formation_energy_eV_per_atom": -0.601, "structure_is_by_analogy": true}, {"formula": "Y", "share_of_atoms": 0.051}], "energy_above_that_mixture_meV_per_atom": 83}, "notes_on_the_results": {"notes": ["Started from a learned potential's guess instead, DFT relaxes the crystal into another form, which isn't clearly lower.", "The magnetic order is undecided, since the lowest states are too close to rank with confidence. DFT often gives a metal weak moments that the real one lacks, so this one's may not be real."]}, "run_times": {"relaxation_and_ground_state": ["The learned potential PET-MAD, first guess at the structure, which DFT may not use (14 atoms): 9 s on 4 vCPUs (Intel Xeon).", "r²SCAN single point, 4 runs (14 atoms): from 22 s (120 k-points, light settings) to 77 s (36 k-points, spin-polarised) on 4 vCPUs (Intel Xeon), summing to 2.7 min.", "r²SCAN single point, 32 runs (spin-polarised): from 17 s (14 atoms, 120 k-points, light settings) to 6.2 min (56 atoms, 48 k-points, light settings) on 16 vCPUs, summing to 52 min.", "r²SCAN relaxation, 3 runs (14 atoms, spin-polarised): from 34 s (60 k-points, 3 steps) to 2.7 min (135 k-points, 6 steps) on 16 vCPUs (Intel Xeon), summing to 5.4 min.", "r²SCAN single point with band energies (28 atoms, 192 k-points, bands at 131 k-points, spin-polarised): 7.3 min on 16 vCPUs (Intel Xeon).", "Together these used 18 vCPU-hours."]}}